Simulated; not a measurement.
{"formula": "La5Si3O", "space_group": "P6_3/mcm", "property": "orbital make-up of the electronic states", "method": {"name": "r²SCAN, with Löwdin's projections of the states", "program": "our DFT code", "known_error": "In our tests on 61 crystals, our DFT code and VASP agreed within 0.05 eV on a centre and 1 point on a share nine times in ten, but another choice of orbitals often changes a share by 10 to 60% of itself, and typically moves a centre by 0.1 eV, or by 0.3 for an early metal's d and 0.7 for a metal's p."}, "notes": ["Our DFT code projects the states on free atoms' orbitals, made orthogonal by Löwdin's method, and our own script averages over energy, so counts and shares are approximate.", "A shell's centre is the mean energy of the middle 80% of its filled states, over all its element's atoms, and its marks are the means around their 10% and 90% points. Its count includes its share of the bonds, so a formally empty shell has one too.", "What a shell has below the lowest energy that is counted, as in the 2s bands of N, O and F, is left out, so its count can be short.", "Energies are from the Fermi level, and states are counted down to −12 eV. A shell may have gaps between its marks, so its centre is a mean and needn't be a level. Weight in a distant band can pull a mark far out, and the centre too.", "Densities of states are of both spins, and are converged to about 5%, except beside narrow peaks and in dips. Those at the Fermi level are averaged over about 0.1 eV, so beside a steep edge they take in its tail.", "The rest of the states lies in shells that aren't named, such as most elements' outer s, or in no orbital, as between the atoms. Most metals' empty p shells aren't projected on, so their neighbours' counts and shares take in part of that weight.", "The d shell of La is wide enough to take in part of the neighbours' states, so its weight in the filled states and at the Fermi level can be too high.", "The f shell of La is empty in the free atom, so its count is mixed in from other states, and its weight in the filled states and at the Fermi level depends much on the projection."], "caution": "The crystal's structure or ground state is in some doubt; see the notes after the results.", "structure": {"cell": {"a": 8.952, "c": 6.72}, "sites": [["La", "4d", "1/3", "2/3", 0], ["La", "6g", 0.2296, 0, 0.25], ["Si", "6g", 0.6019, 0, 0.25], ["O", "2b", 0, 0, 0]], "relaxed_in": "r²SCAN", "starting_structure": "a guess, made by putting other elements into a known structure and scaling its cell"}, "values": {"filled_shells": {"La 5d": {"electrons_per_atom": 1.9, "centre_eV": -2.16, "lower_mark_eV": -6.2, "upper_mark_eV": -0.5}, "La 4f": {"electrons_per_atom": 0.2, "centre_eV": -1.64, "lower_mark_eV": -5.2, "upper_mark_eV": -0.5}, "Si 3p": {"electrons_per_atom": 3.0, "centre_eV": -1.55, "lower_mark_eV": -2.5, "upper_mark_eV": -0.6}, "O 2p": {"electrons_per_atom": 4.8, "centre_eV": -4.78, "lower_mark_eV": -5.0, "upper_mark_eV": -4.3}}, "states_at_the_fermi_level_per_eV_per_atom": 0.51, "mean_states_per_eV_per_atom_in_ranges_from_the_fermi_level": {"−1.5 to 0 eV": 0.74, "−0.3 to 0 eV": 0.36, "0 to 0.3 eV": 0.67, "0 to 1.5 eV": 0.78}, "shares_at_the_fermi_level_percent": {"La 5d": 80, "Si 3p": 8, "La 4f": 6, "O 2p": 1, "the rest": 5}, "states_at_the_fermi_level_per_eV_per_atom_of_its_element": {"La 5d": 0.74, "La 4f": 0.058, "Si 3p": 0.12, "O 2p": 0.034}}, "ground_state": {"method": "r²SCAN", "program": "our DFT code", "energy_above_hull_meV_per_atom": 25, "magnetic_order": "none"}, "notes_on_the_results": {"notes": ["Within 1.5 eV of the Fermi level the density of states, per eV and atom and averaged over about 0.1 eV, is highest (1.11) at −0.85 eV. It stays above half of that from −2.63 to −0.48 eV, which reaches beyond those 1.5 eV. Within 1.5 eV of the Fermi level it is lowest (0.17) at −0.35 eV.", "The remaining notes are on the crystal's structure and ground state.", "Another structure of this formula, one from Alexandria in space group I4/mcm, lies 7 meV per atom below the crystal."]}, "run_times": {"this_property": ["Our DFT code, r²SCAN single point with density of states (18 atoms, 150 k-points, 810-point k-mesh for the density of states): 43 s on 16 vCPUs (AMD EPYC)."]}}